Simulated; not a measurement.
{"formula": "Y6Ge2AsTe3", "space_group": "C2/m", "property": "Bader charges", "method": {"name": "r²SCAN+rVV10, with Bader's analysis of the density", "program": "our DFT code", "known_error": "In our tests on over 100 crystals, our DFT code's and VASP's mean charges of an element differed by 0.01 e in the median, and by about 0.3 e at most, in perchlorates, where our DFT code's match a calculation with all the electrons."}, "notes": ["A Bader charge is not an oxidation state: in a salt it's usually smaller, and in an alloy it also counts how the atoms share the space.", "Our own script averages the atoms' charges, and gives any maximum of the density on a bond between two like atoms of a non-metal or metalloid to those atoms.", "Electrons between the atoms, as in an electride, count as an atom's unless the density has a maximum there.", "The values leave out spin–orbit coupling."], "structure": {"cell": {"a": 18.633, "b": 4.217, "c": 8.564, "beta": 104.51}, "sites": [["Y", "4i", 0.1613, 0, 0.1022], ["Y", "4i", 0.1736, 0, 0.5662], ["Y", "4i", 0.4915, 0, 0.7642], ["Ge", "4i", 0.3337, 0, 0.668], ["As", "2a", 0, 0, 0], ["Te", "2c", 0, 0, 0.5], ["Te", "4i", 0.3348, 0, 0.1663]], "relaxed_in": "r²SCAN+rVV10", "starting_structure": "a calculated one from the Alexandria database"}, "values": {"mean_charges_e": {"Y": 1.74, "Ge": -2.13, "As": -1.93, "Te": -1.42}, "mean_basin_volumes_Å3": {"Y": 16.5, "Ge": 35.5, "As": 34.6, "Te": 40.5}}, "ground_state": {"method": "r²SCAN+rVV10", "program": "our DFT code", "energy_above_hull_meV_per_atom": 0, "magnetic_order": "none"}, "run_times": {"this_property": ["Our DFT code, r²SCAN+rVV10 single point with Bader charges (12 atoms, 288 k-points): 21 s on 16 vCPUs (AMD EPYC)."]}}